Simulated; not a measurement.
{"formula": "BaSO4", "space_group": "Pnma", "property": "the elastic constants, and the bulk, shear and Young's moduli", "method": {"name": "small strains, starting from the crystal as relaxed in r²SCAN+D3", "program": "our DFT code", "run_in": "r²SCAN+D3", "as_run": ["Our DFT code strained the relaxed crystal, in r²SCAN+D3."], "in_general": "The cell is strained slightly along each independent direction, its atoms are relaxed, and the elastic constants are read from the stresses, in the ground state's own method and magnetic order. The moduli are Hill's means for a dense polycrystal at 0 K. They say how a perfect crystal gives at first, and nothing of when it yields or breaks. Our DFT code, VASP or ABINIT gives the forces and stresses, and our own scripts fit the constants to them. Outside our DFT code they also relax the atoms, and they correct VASP's stress for its cutoff."}, "notes": ["Our DFT code strained the relaxed crystal, in r²SCAN+D3."], "caution": "Some of these results are doubtful; see the notes after them.", "structure": {"cell": {"a": 8.869, "b": 5.42, "c": 7.141}, "sites": [["Ba", "4c", 0.1841, 0.25, 0.1582], ["S", "4c", 0.0642, 0.25, 0.6908], ["O", "4c", 0.187, 0.25, 0.5507], ["O", "4c", 0.4141, 0.25, 0.8956], ["O", "8d", 0.081, 0.028, 0.8123]], "relaxed_in": "r²SCAN+D3", "starting_structure": "a measured one from the Crystallography Open Database"}, "values": {"bulk_modulus_in_GPa": 61, "shear_modulus_in_GPa": 22, "Young's_modulus_in_GPa": 59}, "notes_on_the_results": {"notes": ["Elastic constants in GPa (atoms relaxed under strains of about 1%, x along a and y in the plane of a and b): C₁₁ = 102, C₁₂ = 55.7, C₁₃ = 35.7, C₂₂ = 88.0, C₂₃ = 33.1, C₃₃ = 116, C₄₄ = 7.9, C₅₅ = 30.8, C₆₆ = 27.7.", "A polycrystal, by Hill's mean: bulk modulus 61.4 GPa, shear modulus 21.9 GPa, Young's modulus 58.7 GPa, Poisson's ratio 0.34. The crystal is so anisotropic that the mean is only a rough guide, since Reuss's and Voigt's bounds put the shear modulus between 18.4 and 25.3 GPa."]}, "run_times": {"this_calculation": ["Our DFT code, r²SCAN+D3 relaxation in a fixed cell for the elastic constants, 7 runs (24 atoms, 60 k-points): from 16 s (4 steps) to 53 s (6 steps) on 16 vCPUs (AMD EPYC), summing to 4.2 min."]}}